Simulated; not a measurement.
{"formula": "Mo2N", "space_group": "P6_3/mmc", "property": "surface energy and work function", "of": {"face": "(0 0 0 1)", "termination": "half a plane of N, with Mo at 1.40 Å beneath it as cut"}, "method": {"name": "r²SCAN on a slab", "program": "dft", "known_error": "In our r²SCAN tests, work functions were 0.2 eV too low on average and up to 0.7 (37 faces of 16 crystals), and five elements' mean surface energies within 21% of measurement; compounds' are untested."}, "notes": ["The surface stress is rough: in our test on one face of a metal, it went from 0.8 to 1.9 N/m with the mesh and the thickness.", "The cut leaves half of one plane on each side, and a face that ends in a whole plane can have very different values.", "The cut breaks 42.5 Mo–N (2.16 Å) and 14.2 Mo–Mo (2.80 Å) bonds per nm², for the two new faces together.", "The slab is bare and stoichiometric. A learned potential (PET-OMat) chose its cut and starting positions, from which r²SCAN relaxed it. A reconstruction may have been missed, and no other thickness was tried."], "structure": {"cell": {"a": 2.856, "c": 10.208}, "sites": [["Mo", "4f", "1/3", "2/3", 0.6128], ["N", "2c", "1/3", "2/3", 0.25]], "relaxed_in": "r²SCAN", "starting_structure": "a guess, made by putting other elements into another crystal's structure, and relaxing or resizing it with learned potentials", "slab": {"atoms": 24, "thickness_A": 20.4, "surface_cell": {"a": 2.86, "b": 4.95, "gamma": 90.0}}}, "values": {"surface_energy_J_per_m2": 2.55, "work_function_eV": 5.57, "tensile_surface_stress_averaged_over_directions_N_per_m": -1.2, "outer_atoms_move_out_from_slab_middle_A": {"N": -0.38}}, "measured": ["Measured on Mo2N (phase not stated): work function 5.33 eV."], "ground_state": {"method": "r²SCAN", "program": "dft", "energy_above_hull_meV_per_atom": 19, "magnetic_order": "none"}, "run_times": {"this_property": ["The learned potential PET-OMat, first guess at the structure, which DFT may not use (6 atoms): 9 s on 4 vCPUs (Intel Xeon).", "The learned potential PET-OMat, screening and relaxations of candidate slabs, 3 runs (at most 112 atoms): from 40 s (1 face) to 3.4 min (13 faces) on 16 vCPUs (AMD EPYC), summing to 5.2 min.", "r²SCAN relaxation in a fixed cell, 3 runs (cell with vacuum): from 28 s (30 atoms, 52 k-points, 5 steps) to 54 s (30 atoms, 52 k-points, 7 steps) on 16 vCPUs (AMD EPYC), summing to 2.1 min.", "r²SCAN single point, 4 runs: from 12 s (12 atoms, 1,463 k-points) to 45 s (30 atoms, 114 k-points, cell with vacuum) on 16 vCPUs (AMD EPYC), summing to 2.2 min.", "r²SCAN single point, 2 runs (6 atoms, 3,078 k-points): 52 to 72 s each on 4 vCPUs (AMD EPYC).", "Together these used 2.7 vCPU-hours.", "These runs were for 3 cuts of its faces together."]}}